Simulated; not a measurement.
{"formula": "HgSe", "space_group": "Fm-3m", "property": "surface energy and work function", "of": {"face": "(1 1 0)", "termination": "half a plane of HgSe, with HgSe at 2.03 Å beneath it as cut"}, "method": {"name": "r²SCAN on a slab", "program": "dft", "known_error": "In our r²SCAN tests, work functions were 0.2 eV too low on average and up to 0.7 (37 faces of 16 crystals), and five elements' mean surface energies within 21% of measurement; compounds' are untested."}, "notes": ["The surface stress is rough: in our test on one face of a metal, it went from 0.8 to 1.9 N/m with the mesh and the thickness.", "The cut leaves half of one plane on each side, and a face that ends in a whole plane can have very different values.", "The cut breaks 17.2 Hg–Se (2.87 Å) bonds per nm², for the two new faces together.", "The slab is bare and stoichiometric. A learned potential (PET-OMat) chose its cut and starting positions, from which r²SCAN relaxed it, with its middle held. A reconstruction may have been missed, and no other thickness was tried.", "The values leave out spin–orbit coupling.", "The remaining notes are on the crystal's structure and ground state.", "A real form can lie above another if it is made at high pressure or temperature. DFT can also misrank two forms, as r²SCAN puts rutile above anatase, and hcp Co above bcc."], "caution": "Some of these results are doubtful; see the notes after them.", "structure": {"cell": {"a": 5.738}, "sites": [["Hg", "4a", 0, 0, 0], ["Se", "4b", 0.5, 0.5, 0.5]], "relaxed_in": "r²SCAN", "starting_structure": "a calculated one from the Materials Project", "slab": {"atoms": 32, "thickness_A": 16.2, "surface_cell": {"a": 5.74, "b": 8.12, "gamma": 90.0}}}, "values": {"surface_energy_J_per_m2": 0.32, "work_function_eV": 4.92, "tensile_surface_stress_averaged_over_directions_N_per_m": 0.2, "outer_atoms_move_out_from_slab_middle_A": {"Hg": -0.31, "Se": -0.15}}, "ground_state": {"method": "r²SCAN", "program": "dft", "energy_above_hull_meV_per_atom": 144, "magnetic_order": "none"}, "notes_on_the_results": {"notes": ["The atoms of so soft a crystal can stay where the learned potential left them, with forces under the limit, so the outer atoms' moves are unsure.", "Another cut of this face gives 0.45 J/m².", "The remaining notes are on the crystal's structure and ground state.", "The crystal lies 144 meV per atom above another structure of this formula, one from the Materials Project in space group P3_221.", "Another structure of this formula, a measured one (COD 9000047) in space group F-43m, lies 139 meV per atom below the crystal."]}, "run_times": {"this_property": ["The learned potential PET-OMat, first guess at the structure, which DFT may not use (2 atoms): 10 s on 4 vCPUs (Intel Xeon).", "The learned potential PET-OMat, screening and relaxations of candidate slabs, 4 runs (at most 112 atoms): from 33 s to 79 s (both of those: 1 face) on 16 vCPUs, summing to 3.9 min.", "r²SCAN relaxation in a fixed cell, 5 runs (cell with vacuum): from 12 s (10 atoms, 81 k-points, 5 steps) to 90 s (48 atoms, 21 k-points, 6 steps) on 16 vCPUs (AMD EPYC), summing to 4.0 min.", "r²SCAN single point, 4 runs: from 32 s (2 atoms, 4,508 k-points) to 76 s (4 atoms, 2,240 k-points) on 4 vCPUs (AMD EPYC), summing to 3.1 min.", "r²SCAN single point, 6 runs: from 19 s (16 atoms, 140 k-points, cell with vacuum) to 84 s (48 atoms, 50 k-points, cell with vacuum) on 16 vCPUs (AMD EPYC), summing to 4.6 min.", "Together these used 3.6 vCPU-hours.", "These runs were for 5 cuts of its faces together."]}}